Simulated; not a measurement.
{"series": "Crystals in P4/mmm with 1+4 Pd, 1 Se and 1 X in the primitive cell: Hall coefficients", "what_changes": "the element X, and at times its site or the structure's type", "about": "These values are gathered from the members' own records, and the series may have further members that aren't given here. A pair of members is compared in the methods that have both. The methods disagree on it if two put it in opposite orders, each by more than any stated margin, and it's otherwise too close to tell if one is within that margin. Signs are counted likewise. A percentage is null where the mean size is within the margin. Agreement between methods doesn't show that they're right.", "quantities": [{"quantity": "the mean weak-field Hall coefficient at 295 K, for equal mean free paths, in 1e-10 m³/C", "methods_and_checks": ["Plane-wave PAW DFT, on perfect crystals at zero pressure, some of which may really be disordered, or stable only at another pressure or temperature. The main method is r²SCAN. Every method takes the main one's 0 K lattice. The transport is semiclassical, and the scattering isn't calculated: all states are assumed to have equal paths. The mean is a third of the Hall tensor's trace, and is negative for electrons. Our Hall coefficients missed their lab check, which was fixed beforehand for equal paths. In 15 nonmagnetic compounds at room temperature, two of them silicides and none an aluminide, the main method's differed from the measured ones by a median 59%, with one sign wrong, and 5 of 14 elements' signs were wrong too. For equal times the compounds' differed by 57%, with no sign wrong. With the phonons' own scattering they differed by 39%, with no sign wrong, in the 14 that gave a value. Most of the measurements are of films or were read off figures, and three doubtful ones were left out. Other studies of three of our worst misses, which we looked for only afterwards, differ from those used by up to tenfold and lie nearer to ours, so these figures may overstate our errors up to twofold."], "members": [{"member": "Pd5ZnSe (P4/mmm)", "note": "For a field along at least one axis, the Hall coefficient's sign depends on the scattering. In r²SCAN its bands' parts of the mean Hall coefficient for equal paths nearly cancel, so unequal scattering could change even its sign.", "r²SCAN": 3.68, "PBEsol": 3.44, "LAK": 4.92, "HSE06": 6.04, "r²SCAN with spin–orbit coupling": 3.28}, {"member": "Pd5CdSe (P4/mmm)", "note": "For a field along at least one axis, the Hall coefficient's sign depends on the scattering. In r²SCAN its bands' parts of the mean Hall coefficient for equal paths nearly cancel, so unequal scattering could change even its sign.", "r²SCAN": 1.05, "PBEsol": 1.31, "LAK": 1.88, "HSE06": 2.62, "r²SCAN with spin–orbit coupling": 0.74}, {"member": "Pd5InSe (P4/mmm)", "r²SCAN": -5.19, "PBEsol": -3.92, "LAK": -6.08, "HSE06": -5.81, "r²SCAN with spin–orbit coupling": -5.1}, {"member": "Pd5HgSe (P4/mmm)", "note": "For a field along at least one axis, the Hall coefficient's sign depends on the scattering.", "r²SCAN": 3.84, "PBEsol": 2.3, "LAK": 6.87, "HSE06": 6.72, "r²SCAN with spin–orbit coupling": 3.49}, {"member": "Pd5TlSe (P4/mmm)", "r²SCAN": -3.78, "PBEsol": -2.79, "LAK": -4.85, "HSE06": -4.97, "r²SCAN with spin–orbit coupling": -3.91}], "agreement": {"margin": 0.05, "all methods": {"on_each_member's_sign": {"agree": 5, "disagree": 0}, "on_each_pair's_order": {"agree": 9, "disagree": 1}}, "PBEsol against r²SCAN": {"on_each_member's_sign": {"agree": 5, "disagree": 0}, "on_each_pair's_order": {"agree": 9, "disagree": 1}, "mean_difference": 0.148, "mean_absolute_difference_as_percent_of_the_mean_size": 24.5, "mean_absolute_difference_in_changes_between_members_as_percent_of_their_mean_size": 26.8}, "LAK against r²SCAN": {"on_each_member's_sign": {"agree": 5, "disagree": 0}, "on_each_pair's_order": {"agree": 10, "disagree": 0}, "mean_difference": 0.628, "mean_absolute_difference_as_percent_of_the_mean_size": 40.3, "mean_absolute_difference_in_changes_between_members_as_percent_of_their_mean_size": 40.5}, "HSE06 against r²SCAN": {"on_each_member's_sign": {"agree": 5, "disagree": 0}, "on_each_pair's_order": {"agree": 10, "disagree": 0}, "mean_difference": 1.0, "mean_absolute_difference_as_percent_of_the_mean_size": 49.1, "mean_absolute_difference_in_changes_between_members_as_percent_of_their_mean_size": 43.6}, "r²SCAN with spin–orbit coupling against r²SCAN": {"on_each_member's_sign": {"agree": 5, "disagree": 0}, "on_each_pair's_order": {"agree": 10, "disagree": 0}, "mean_difference": -0.22, "mean_absolute_difference_as_percent_of_the_mean_size": 7.3, "mean_absolute_difference_in_changes_between_members_as_percent_of_their_mean_size": 4.7}}}, {"quantity": "the mean weak-field Hall coefficient at 295 K, for equal relaxation times, in 1e-10 m³/C", "methods_and_checks": ["Plane-wave PAW DFT, on perfect crystals at zero pressure, some of which may really be disordered, or stable only at another pressure or temperature. The main method is r²SCAN. Every method takes the main one's 0 K lattice. The transport is semiclassical, and the scattering isn't calculated: all states are assumed to have equal times. The mean is a third of the Hall tensor's trace, and is negative for electrons. Our Hall coefficients missed their lab check, which was fixed beforehand for equal paths. In 15 nonmagnetic compounds at room temperature, two of them silicides and none an aluminide, the main method's differed from the measured ones by a median 59%, with one sign wrong, and 5 of 14 elements' signs were wrong too. For equal times the compounds' differed by 57%, with no sign wrong. With the phonons' own scattering they differed by 39%, with no sign wrong, in the 14 that gave a value. Most of the measurements are of films or were read off figures, and three doubtful ones were left out. Other studies of three of our worst misses, which we looked for only afterwards, differ from those used by up to tenfold and lie nearer to ours, so these figures may overstate our errors up to twofold."], "members": [{"member": "Pd5ZnSe (P4/mmm)", "note": "For a field along at least one axis, the Hall coefficient's sign depends on the scattering. In r²SCAN its bands' parts of the mean Hall coefficient for equal paths nearly cancel, so unequal scattering could change even its sign.", "r²SCAN": 4.08, "PBEsol": 3.94, "LAK": 5.44, "HSE06": 5.82, "r²SCAN with spin–orbit coupling": 3.97}, {"member": "Pd5CdSe (P4/mmm)", "note": "For a field along at least one axis, the Hall coefficient's sign depends on the scattering. In r²SCAN its bands' parts of the mean Hall coefficient for equal paths nearly cancel, so unequal scattering could change even its sign.", "r²SCAN": 3.43, "PBEsol": 5.58, "LAK": 3.31, "HSE06": 3.83, "r²SCAN with spin–orbit coupling": 3.82}, {"member": "Pd5InSe (P4/mmm)", "r²SCAN": -1.38, "PBEsol": -0.5, "LAK": -3.04, "HSE06": -3.48, "r²SCAN with spin–orbit coupling": -1.1}, {"member": "Pd5HgSe (P4/mmm)", "note": "For a field along at least one axis, the Hall coefficient's sign depends on the scattering.", "r²SCAN": 3.29, "PBEsol": 4.17, "LAK": 5.71, "HSE06": 5.36, "r²SCAN with spin–orbit coupling": 3.29}, {"member": "Pd5TlSe (P4/mmm)", "r²SCAN": -1.59, "PBEsol": -0.8, "LAK": -2.98, "HSE06": -3.0, "r²SCAN with spin–orbit coupling": -1.23}], "agreement": {"margin": 0.05, "all methods": {"on_each_member's_sign": {"agree": 5, "disagree": 0}, "on_each_pair's_order": {"agree": 6, "disagree": 4}}, "PBEsol against r²SCAN": {"on_each_member's_sign": {"agree": 5, "disagree": 0}, "on_each_pair's_order": {"agree": 8, "disagree": 2}, "mean_difference": 0.912, "mean_absolute_difference_as_percent_of_the_mean_size": 35.1, "mean_absolute_difference_in_changes_between_members_as_percent_of_their_mean_size": 28.9}, "LAK against r²SCAN": {"on_each_member's_sign": {"agree": 5, "disagree": 0}, "on_each_pair's_order": {"agree": 7, "disagree": 3}, "mean_difference": 0.122, "mean_absolute_difference_as_percent_of_the_mean_size": 50.5, "mean_absolute_difference_in_changes_between_members_as_percent_of_their_mean_size": 67.6}, "HSE06 against r²SCAN": {"on_each_member's_sign": {"agree": 5, "disagree": 0}, "on_each_pair's_order": {"agree": 8, "disagree": 2}, "mean_difference": 0.14, "mean_absolute_difference_as_percent_of_the_mean_size": 56.1, "mean_absolute_difference_in_changes_between_members_as_percent_of_their_mean_size": 71.1}, "r²SCAN with spin–orbit coupling against r²SCAN": {"on_each_member's_sign": {"agree": 5, "disagree": 0}, "on_each_pair's_order": {"agree": 10, "disagree": 0}, "mean_difference": 0.184, "mean_absolute_difference_as_percent_of_the_mean_size": 8.3, "mean_absolute_difference_in_changes_between_members_as_percent_of_their_mean_size": 8.4}}}, {"quantity": "the transverse magnetoresistance at 295 K, in 10 T and for a path of 10 nm, in %", "methods_and_checks": ["Plane-wave PAW DFT, on perfect crystals at zero pressure, some of which may really be disordered, or stable only at another pressure or temperature. The main method is r²SCAN. Every method takes the main one's 0 K lattice. The transport is semiclassical, and the scattering isn't calculated: all states are assumed to have equal paths. It's a mean over three axes at right angles, and has no lab check."], "members": [{"member": "Pd5ZnSe (P4/mmm)", "r²SCAN": 2.1, "PBEsol": 1.8, "LAK": 2.5, "HSE06": 2.3, "r²SCAN with spin–orbit coupling": 1.9}, {"member": "Pd5CdSe (P4/mmm)", "r²SCAN": 1.7, "PBEsol": 2.2, "LAK": 1.4, "HSE06": 1.6, "r²SCAN with spin–orbit coupling": 1.5}, {"member": "Pd5InSe (P4/mmm)", "r²SCAN": 1.4, "PBEsol": 1.3, "LAK": 1.5, "HSE06": 1.3, "r²SCAN with spin–orbit coupling": 1.4}, {"member": "Pd5HgSe (P4/mmm)", "r²SCAN": 2.3, "PBEsol": 2.5, "LAK": 2.2, "HSE06": 2.1, "r²SCAN with spin–orbit coupling": 2.3}, {"member": "Pd5TlSe (P4/mmm)", "r²SCAN": 1.2, "PBEsol": 1.0, "LAK": 1.4, "HSE06": 1.4, "r²SCAN with spin–orbit coupling": 1.1}], "agreement": {"margin": 0.01, "all methods": {"on_each_member's_sign": {"agree": 5, "disagree": 0}, "on_each_pair's_order": {"agree": 5, "disagree": 4, "too_close_to_tell": 1}}, "PBEsol against r²SCAN": {"on_each_member's_sign": {"agree": 5, "disagree": 0}, "on_each_pair's_order": {"agree": 9, "disagree": 1}, "mean_difference": 0.02, "mean_absolute_difference_as_percent_of_the_mean_size": 14.9, "mean_absolute_difference_in_changes_between_members_as_percent_of_their_mean_size": 69.0}, "LAK against r²SCAN": {"on_each_member's_sign": {"agree": 5, "disagree": 0}, "on_each_pair's_order": {"agree": 7, "disagree": 2, "too_close_to_tell": 1}, "mean_difference": 0.06, "mean_absolute_difference_as_percent_of_the_mean_size": 12.6, "mean_absolute_difference_in_changes_between_members_as_percent_of_their_mean_size": 58.6}, "HSE06 against r²SCAN": {"on_each_member's_sign": {"agree": 5, "disagree": 0}, "on_each_pair's_order": {"agree": 8, "disagree": 2}, "mean_difference": 0.0, "mean_absolute_difference_as_percent_of_the_mean_size": 9.2, "mean_absolute_difference_in_changes_between_members_as_percent_of_their_mean_size": 37.9}, "r²SCAN with spin–orbit coupling against r²SCAN": {"on_each_member's_sign": {"agree": 5, "disagree": 0}, "on_each_pair's_order": {"agree": 10, "disagree": 0}, "mean_difference": -0.1, "mean_absolute_difference_as_percent_of_the_mean_size": 5.7, "mean_absolute_difference_in_changes_between_members_as_percent_of_their_mean_size": 20.7}}}]}